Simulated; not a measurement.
{"series": "Ca through openings in monolayer 1H-NbS₂", "what_changes": "the opening", "about": "These values are gathered from the members' own records, and the series may have further members that aren't given here. A pair of members is compared in the methods that have both. The methods disagree on it if two put it in opposite orders, each by more than any stated margin, and it's otherwise too close to tell if one is within that margin. Signs are counted likewise. A percentage is null where the mean size is within the margin. Agreement between methods doesn't show that they're right.", "quantities": [{"quantity": "the barrier for one neutral atom to pass through, from where it lands on the upper face (0 where it falls into the opening; a low one can hide a deep trap, as it leaves out the energy to get away), in eV", "methods_and_checks": ["Plane-wave PAW DFT in our DFT code, on a neutral, free-standing sheet. r²SCAN+rVV10 (in TaS₂ and NbS₂, rev-vdW-DF2) relaxed the minima and paths, which the learned potential PET-MAD-S 1.6 proposed, and the other functionals are single points at its structures. The barriers are unchecked, as we found no measured one for a metal's passage through a known opening. Against related measurements, mostly on supported sheets or bulk crystals, r²SCAN+rVV10 missed two of our marks. Taking a top under the free atom's energy plus 0.3 eV as passable, it gave 4 of 5 reported outcomes (3 of them inferred with DFT's help), but not the only one that was blocked, Au at bilayer silica. For K on graphene it gave a binding 46% (0.46 eV) stronger, and a height just over 7% lower, than those on graphite, against marks of 25% and 7%. It met our marks on 6 bond lengths in graphene's holes (1.2% off on average; 4 are EXAFS fits of N-doped carbon powders) and on adatoms' sites and magnetism (5 of 6 right, but not Co's site). The search can miss a lower path or minimum. A second one, with other random starts and twice the effort, moved 5 of 58 random cases' barriers by over 0.1 eV: one down by 0.4 eV (53%), and four up by 8 to 14%. Another learned potential led DFT to a barrier over 0.1 eV lower in 2 of 27 (by 4 to 5%), and to such a deeper minimum in 1 of 28 (by 7% of its binding). Cells about twice as large moved 10 barriers by 0.05 eV on average (1.5% of their mean, but 45% of the smallest), and their binding energies by up to 7%, though the cases that depend most on the k-mesh weren't among them. In 4 cases VASP, on the same structures, differed by up to 0.02 eV in the barrier (at most 8%) and up to 0.13 eV in the binding energy (29% of that one)."], "members": [{"member": "no defect", "rev-vdW-DF2": 4.92, "r²SCAN+rVV10": 5.26, "RPBE": 4.84}, {"member": "one S vacancy in the upper face", "rev-vdW-DF2": 3.95, "r²SCAN+rVV10": 4.24, "RPBE": 3.8}, {"member": "two S vacancies, one in each face and as close as they can be", "note": "A trap lies on the path, out of which the atom has to climb about 3.2 eV in rev-vdW-DF2, more than the barrier from above.", "rev-vdW-DF2": 2.67, "r²SCAN+rVV10": 2.79, "RPBE": 2.56}], "agreement": {"margin": 0.1, "all methods": {"on_each_member's_sign": {"agree": 3, "disagree": 0}, "on_each_pair's_order": {"agree": 3, "disagree": 0}}, "r²SCAN+rVV10 against rev-vdW-DF2": {"on_each_member's_sign": {"agree": 3, "disagree": 0}, "on_each_pair's_order": {"agree": 3, "disagree": 0}, "mean_difference": 0.25, "mean_absolute_difference_as_percent_of_the_mean_size": 6.5, "mean_absolute_difference_in_changes_between_members_as_percent_of_their_mean_size": 9.8}, "RPBE against rev-vdW-DF2": {"on_each_member's_sign": {"agree": 3, "disagree": 0}, "on_each_pair's_order": {"agree": 3, "disagree": 0}, "mean_difference": -0.113, "mean_absolute_difference_as_percent_of_the_mean_size": 2.9, "mean_absolute_difference_in_changes_between_members_as_percent_of_their_mean_size": 3.1}}}, {"quantity": "the atom's binding energy in the deepest minimum that was found at the opening with the sheet's atoms in their places, from the free atom (positive where it binds), in eV", "methods_and_checks": ["Plane-wave PAW DFT in our DFT code, on a neutral, free-standing sheet. r²SCAN+rVV10 (in TaS₂ and NbS₂, rev-vdW-DF2) relaxed the minima and paths, which the learned potential PET-MAD-S 1.6 proposed, and the other functionals are single points at its structures. The barriers are unchecked, as we found no measured one for a metal's passage through a known opening. Against related measurements, mostly on supported sheets or bulk crystals, r²SCAN+rVV10 missed two of our marks. Taking a top under the free atom's energy plus 0.3 eV as passable, it gave 4 of 5 reported outcomes (3 of them inferred with DFT's help), but not the only one that was blocked, Au at bilayer silica. For K on graphene it gave a binding 46% (0.46 eV) stronger, and a height just over 7% lower, than those on graphite, against marks of 25% and 7%. It met our marks on 6 bond lengths in graphene's holes (1.2% off on average; 4 are EXAFS fits of N-doped carbon powders) and on adatoms' sites and magnetism (5 of 6 right, but not Co's site). The search can miss a lower path or minimum. A second one, with other random starts and twice the effort, moved 5 of 58 random cases' barriers by over 0.1 eV: one down by 0.4 eV (53%), and four up by 8 to 14%. Another learned potential led DFT to a barrier over 0.1 eV lower in 2 of 27 (by 4 to 5%), and to such a deeper minimum in 1 of 28 (by 7% of its binding). Cells about twice as large moved 10 barriers by 0.05 eV on average (1.5% of their mean, but 45% of the smallest), and their binding energies by up to 7%, though the cases that depend most on the k-mesh weren't among them. In 4 cases VASP, on the same structures, differed by up to 0.02 eV in the barrier (at most 8%) and up to 0.13 eV in the binding energy (29% of that one)."], "members": [{"member": "no defect", "rev-vdW-DF2": 5.18, "r²SCAN+rVV10": 5.33, "RPBE": 4.54}, {"member": "one S vacancy in the upper face", "rev-vdW-DF2": 4.45, "r²SCAN+rVV10": 4.99, "RPBE": 3.93}, {"member": "two S vacancies, one in each face and as close as they can be", "note": "In rev-vdW-DF2 a minimum with an atom of the sheet out of its place lies 0.53 eV deeper.", "rev-vdW-DF2": 4.49, "r²SCAN+rVV10": 4.96, "RPBE": 3.98}], "agreement": {"margin": 0.1, "all methods": {"on_each_member's_sign": {"agree": 3, "disagree": 0}, "on_each_pair's_order": {"agree": 2, "disagree": 0, "too_close_to_tell": 1}}, "r²SCAN+rVV10 against rev-vdW-DF2": {"on_each_member's_sign": {"agree": 3, "disagree": 0}, "on_each_pair's_order": {"agree": 2, "disagree": 0, "too_close_to_tell": 1}, "mean_difference": 0.387, "mean_absolute_difference_as_percent_of_the_mean_size": 8.2, "mean_absolute_difference_in_changes_between_members_as_percent_of_their_mean_size": 53.4}, "RPBE against rev-vdW-DF2": {"on_each_member's_sign": {"agree": 3, "disagree": 0}, "on_each_pair's_order": {"agree": 2, "disagree": 0, "too_close_to_tell": 1}, "mean_difference": -0.557, "mean_absolute_difference_as_percent_of_the_mean_size": 11.8, "mean_absolute_difference_in_changes_between_members_as_percent_of_their_mean_size": 17.8}}}]}